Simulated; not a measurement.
{"formula": "TiSnS4", "space_group": "C2/m", "property": "lattice thermal conductivity", "of": {"temperature_K": 300}, "method": {"name": "harmonic phonons by finite displacements in r²SCAN+rVV10", "program": "Our DFT code for the forces and phonopy 4.13 for the interpolation, with our own scripts for the force constants and sums", "known_error": "In our tests of r²SCAN, 11 of 136 crystals with a measured structure had an imaginary mode, and in 7 crystals whose lowest mode was at 20i to 73i cm⁻¹, VASP's lay within 9 cm⁻¹ of it."}, "notes": ["The electrons are smeared by 0.15 eV, which weakens any anomaly that comes from the Fermi surface.", "In a metal an imaginary mode can depend on the functional: in our test on a compound without moments, one of about 70i cm⁻¹ in r²SCAN was a real 75 in PBEsol.", "The k-points can move a metal's low modes far: in our tests a denser mesh raised one by half in one metal, and made a large imaginary one real in another.", "Wavevectors q are in the reciprocal axes of the conventional cell.", "The values leave out spin–orbit coupling."], "caution": "Some of these results are doubtful; see the notes after them.", "values": {"conductivity_W_per_m_K": null}, "structure": {"cell": {"a": 13.171, "b": 3.535, "c": 6.238, "beta": 117.33}, "sites": [["Ti", "2a", 0, 0, 0], ["Sn", "2d", 0, 0.5, 0.5], ["S", "4i", 0.1229, 0, 0.4443], ["S", "4i", 0.3801, 0, 0.0343]], "relaxed_in": "r²SCAN+rVV10", "starting_structure": "a calculated one from the Alexandria database"}, "ground_state": {"method": "r²SCAN+rVV10", "program": "our DFT code", "energy_above_hull_meV_per_atom": 74, "magnetic_order": "none"}, "notes_on_the_results": {"notes": ["No conductivity was calculated, since the Boltzmann equation needs every phonon to be real.", "The imaginary modes weren't calculated again with more k-points, although too few can make one where the bands are steep.", "There are imaginary modes at 6 of the 6 wavevectors that were calculated. The lowest calculated mode is 103i cm⁻¹ at q = (1, 0, 1/2). It has 88% of its kinetic energy on Ti and 12% on S, and moves the atoms mostly along b. Ti moves furthest. So the crystal, as calculated, would distort at 0 K, unless zero-point motion prevents it. Heat can make such a structure stable, which harmonic phonons can't show.", "The remaining notes are on the crystal's structure and ground state.", "The ground state's bands, in r²SCAN+rVV10, touch or overlap only slightly, and that functional can close a real gap."]}, "run_times": {"this_property": ["Our DFT code, r²SCAN+rVV10 single point, 58 runs: from 10 s (6 atoms, 768 k-points) to 57 s (12 atoms, 384 k-points) on 16 vCPUs, summing to 25 min.", "phonopy, phonon spectrum and thermal properties from given force constants (6 atoms): 1 s on 4 vCPUs (AMD EPYC).", "phonopy, phonon density of states from given force constants (6 atoms): 1 s on 4 vCPUs (AMD EPYC).", "Together these used 6.6 vCPU-hours."]}}